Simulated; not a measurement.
{"formula": "LaI4", "space_group": "P-1", "property": "orbital make-up of the electronic states", "method": {"name": "r²SCAN+rVV10, with Löwdin's projections of the states", "program": "our DFT code", "known_error": "In our tests on 61 crystals, our DFT code and VASP agreed within 0.05 eV on a centre and 1 point on a share nine times in ten, but another choice of orbitals often changes a share by 10 to 60% of itself, and typically moves a centre by 0.1 eV, or by 0.3 for an early metal's d and 0.7 for a metal's p."}, "notes": ["Our DFT code projects the states on free atoms' orbitals, made orthogonal by Löwdin's method, and our own script averages over energy, so counts and shares are approximate.", "A shell's centre is the mean energy of the middle 80% of its filled states, over all its element's atoms, and its marks are the means around their 10% and 90% points. Its count includes its share of the bonds, so a formally empty shell has one too.", "Energies are from the valence-band top, and states are counted down to −12 eV, or −17 for La 5d and I 5p. A shell may have gaps between its marks, so its centre is a mean and needn't be a level. Weight in a distant band can pull a mark far out, and the centre too.", "The shares of the highest filled and the lowest empty state are means over any states that are degenerate with them. Those within 0.3 eV can differ, since a flatter band nearby can outweigh that state.", "The rest of the states lies in shells that aren't named, such as most elements' outer s, or in no orbital, as between the atoms. Most metals' empty p shells aren't projected on, so their neighbours' counts and shares take in part of that weight.", "The d shell of La is wide enough to take in part of the neighbours' states, so its weight in the filled states can be too high.", "The f shell of La is empty in the free atom, so its count is mixed in from other states, and its weight in the filled states depends much on the projection.", "These states are calculated without spin–orbit coupling, which would split I 5p.", "The remaining notes are on the crystal's structure and ground state.", "The gap of a halide in r²SCAN+rVV10 is typically 25 to 35% too narrow, by our tests.", "With spin–orbit coupling a gap in r²SCAN+rVV10 is usually too narrow, so it needn't be nearer the real one than the gap without."], "structure": {"cell": {"a": 7.796, "b": 8.376, "c": 8.151, "alpha": 67.99, "beta": 69.75, "gamma": 62.86}, "sites": [["La", "2i", 0.1519, 0.1961, 0.0038], ["I", "2i", 0.0881, 0.5813, 0.6785], ["I", "2i", 0.1548, 0.0005, 0.7406], ["I", "2i", 0.3253, 0.4704, 0.1154], ["I", "2i", 0.4174, 0.8584, 0.2594]], "relaxed_in": "r²SCAN+rVV10", "starting_structure": "a calculated one from the Open Quantum Materials Database"}, "values": {"filled_shells": {"La 5d": {"electrons_per_atom": 1.8, "centre_eV": null, "lower_mark_eV": null, "upper_mark_eV": -0.7}, "La 4f": {"electrons_per_atom": 0.2, "centre_eV": -0.94, "lower_mark_eV": -3.1, "upper_mark_eV": -0.3}, "I 5p": {"electrons_per_atom": 5.2, "centre_eV": -1.5, "lower_mark_eV": -3.2, "upper_mark_eV": -0.4}}, "shares_within_0.3_eV_of_the_valence_band_top_percent": {"I 5p": 94, "La 5d": 3, "La 4f": 1, "the rest": 2}, "shares_within_0.3_eV_of_the_conduction_band_bottom_percent": {"I 5p": 92, "La 5d": 2, "La 4f": 2, "the rest": 4}, "shares_of_the_highest_filled_state_percent": {"I 5p": 95, "La 4f": 2, "La 5d": 2, "the rest": 1}, "shares_of_the_lowest_empty_state_percent": {"I 5p": 91, "La 5d": 3, "La 4f": 1, "the rest": 4}}, "ground_state": {"method": "r²SCAN+rVV10", "program": "our DFT code", "energy_above_hull_meV_per_atom": 32, "magnetic_order": "none"}, "notes_on_the_results": {"notes": ["Part of La 5d lies far down, among the s bands, which pull its lower mark down to −10.0 eV, and can pull its centre too, which comes out at −2.46 eV, so neither is given as a value."]}, "run_times": {"this_property": ["Our DFT code, r²SCAN+rVV10 single point with density of states (10 atoms, 4×4×4 k-mesh, 8×8×8 k-mesh for the density of states): 2.0 min on 16 vCPUs (Intel Xeon)."]}}